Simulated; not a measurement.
{"formula": "LiTlPbI4", "space_group": "P2_1/m", "property": "orbital make-up of the electronic states", "method": {"name": "r²SCAN+rVV10, with Löwdin's projections of the states", "program": "our DFT code", "known_error": "In our tests on 61 crystals, our DFT code and VASP agreed within 0.05 eV on a centre and 1 point on a share nine times in ten, but another choice of orbitals often changes a share by 10 to 60% of itself, and typically moves a centre by 0.1 eV, or by 0.3 for an early metal's d and 0.7 for a metal's p."}, "notes": ["Our DFT code projects the states on free atoms' orbitals, made orthogonal by Löwdin's method, and our own script averages over energy, so counts and shares are approximate.", "A shell's centre is the mean energy of the middle 80% of its filled states, over all its element's atoms, and its marks are the means around their 10% and 90% points. Its count includes its share of the bonds, so a formally empty shell has one too.", "Energies are from the valence-band top, and states are counted down to −17 eV. A shell may have gaps between its marks, so its centre is a mean and needn't be a level. Weight in a distant band can pull a mark far out, and the centre too.", "The shares of the highest filled and the lowest empty state are means over any states that are degenerate with them. Those within 0.3 eV can differ, since a flatter band nearby can outweigh that state.", "The rest of the states lies in shells that aren't named, such as most elements' outer s, or in no orbital, as between the atoms. Most metals' empty p shells aren't projected on, so their neighbours' counts and shares take in part of that weight.", "These states are calculated without spin–orbit coupling, which would split I 5p, Pb 6p and Tl 6p.", "The remaining notes are on the crystal's structure and ground state.", "Without spin–orbit coupling, the gap in r²SCAN+rVV10 of a halide of Tl or Pb is typically about 10% too narrow.", "With spin–orbit coupling a gap in r²SCAN+rVV10 is usually too narrow, so it needn't be nearer the real one than the gap without."], "structure": {"cell": {"a": 7.492, "b": 7.954, "c": 9.236, "beta": 108.09}, "sites": [["Li", "2e", 0.2297, 0.25, 0.311], ["Tl", "2e", 0.7788, 0.25, 0.9453], ["Pb", "2e", 0.7693, 0.25, 0.4373], ["I", "2e", 0.4377, 0.25, 0.1216], ["I", "2e", 0.4506, 0.25, 0.6016], ["I", "4f", 0.018, 0.0076, 0.7335]], "relaxed_in": "r²SCAN+rVV10", "starting_structure": "a calculated one from the Alexandria database"}, "values": {"filled_shells": {"Tl 6s": {"electrons_per_atom": 2.0, "centre_eV": -3.94, "lower_mark_eV": -4.7, "upper_mark_eV": -0.5}, "Tl 6p": {"electrons_per_atom": 0.9, "centre_eV": null, "lower_mark_eV": null, "upper_mark_eV": -1.0}, "Pb 6s": {"electrons_per_atom": 2.0, "centre_eV": -7.04, "lower_mark_eV": -8.3, "upper_mark_eV": -2.4}, "Pb 6p": {"electrons_per_atom": 1.5, "centre_eV": null, "lower_mark_eV": null, "upper_mark_eV": -1.2}, "I 5p": {"electrons_per_atom": 5.4, "centre_eV": -1.31, "lower_mark_eV": -2.8, "upper_mark_eV": -0.4}}, "shares_within_0.3_eV_of_the_valence_band_top_percent": {"I 5p": 88, "Tl 6s": 6, "Pb 6s": 4, "Tl 6p": 1, "the rest": 1}, "shares_within_0.3_eV_of_the_conduction_band_bottom_percent": {"Pb 6p": 64, "Tl 6p": 16, "I 5p": 11, "the rest": 8}, "shares_of_the_highest_filled_state_percent": {"I 5p": 84, "Tl 6s": 10, "Pb 6s": 4, "the rest": 1}, "shares_of_the_lowest_empty_state_percent": {"Pb 6p": 57, "Tl 6p": 29, "I 5p": 4, "the rest": 10}}, "ground_state": {"method": "r²SCAN+rVV10", "program": "our DFT code", "energy_above_hull_meV_per_atom": 43, "magnetic_order": "none"}, "notes_on_the_results": {"notes": ["Part of Tl 6p lies far down, among the s bands, which pull its lower mark down to −11.7 eV, and can pull its centre too, which comes out at −3.46 eV, so neither is given as a value.", "Part of Pb 6p lies far down, among the s bands, which pull its lower mark down to −10.3 eV, and can pull its centre too, which comes out at −2.89 eV, so neither is given as a value."]}, "run_times": {"this_property": ["Our DFT code, r²SCAN+rVV10 single point with density of states (14 atoms, 48 k-points, 392-point k-mesh for the density of states): 33 s on 16 vCPUs (AMD EPYC)."]}}